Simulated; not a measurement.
{"formula": "K4SrU3O12", "space_group": "Im-3m", "property": "relaxed structure and formation energy", "method": {"name": "r²SCAN", "program": "dft", "known_error": "On compounds of Pa to Cm in our tests, with or without rVV10, it missed over 50 measured formation enthalpies by 0.07 to 0.08 eV per atom and 147 volumes by 2.2% on average."}, "notes": ["The values with spin–orbit coupling rest on a further run, with no atom moved. All the others leave it out. With Pa to Cm we haven't tested the coupling's effect on the formation energy against measurement, and it can differ much between functionals and between programs.", "The hull is built from a list of measured and predicted phases of these elements, in the same method. Most of those were relaxed by a learned potential and then loosely by DFT, which in a few left the potential's cell as it was.", "In our tests the cohesive energies of Th to Cm missed by up to 1 eV per atom.", "A label such as O1 counts that element's sites, in the structure's order.", "The formation energy is relative to bcc K, fcc Sr (ferromagnetic in r²SCAN, unlike the real metal; the moments lower that metal by about 8 meV per Sr atom), α-U and O₂ molecules.", "Our list of phases has no other structure of this formula, so none was compared.", "Uranium has no stable isotope, so this crystal is radioactive.", "Where empty 5f levels set the gap, that in r²SCAN can be far narrower than a hybrid functional's, and we haven't tested it against measurement.", "With spin–orbit coupling a gap in r²SCAN is usually too narrow, so it needn't be nearer the real one than the gap without."], "caution": "Some of these results are doubtful; see the notes after them.", "values": {"formation_energy_eV_per_atom": -3.041, "energy_above_hull_meV_per_atom": 0, "cohesive_energy_eV_per_atom": 5.82, "band_gap_eV": 2.34, "density_g_per_cm3": 5.8, "volume_Å3_per_atom": 16.48, "magnetic_order": "none", "formation_energy_with_spin_orbit_eV_per_atom": -3.075, "band_gap_with_spin_orbit_eV": 1.75, "dimensions_of_bonding": 3, "is_polar": false, "nearest_neighbours_Å": {"U–O": 1.93, "Sr–O": 2.42, "K–O": 3.08}, "neighbours": {"K": "12 O (6 at 3.08 and 6 at 3.09 Å) [KO₁₂ cuboctahedron]", "Sr": "6 O at 2.42 Å [SrO₆ octahedron]", "U": "6 O (2 at 1.93 and 4 at 2.18 Å, the nearest two 180° apart) [UO₆ octahedron, uneven bonds]", "O1": "2 U at 2.18 Å (180° apart) and 4 K at 3.08 Å", "O2": "1 U at 1.93 Å, 1 Sr at 2.42 Å and 4 K at 3.09 Å"}, "shortest_distances_of_other_pairs_Å": {"K–Sr": 3.77, "K–U": 3.77}, "lowest_mixture_of_other_formulas": [{"formula": "K2UO4", "space_group": "I4/mmm", "share_of_atoms": 0.7, "formation_energy_eV_per_atom": -2.853, "structure_is_from": "the Materials Project"}, {"formula": "SrUO4", "space_group": "R-3m", "share_of_atoms": 0.3, "formation_energy_eV_per_atom": -3.451, "structure_is_from": "the Materials Project"}], "energy_above_that_mixture_meV_per_atom": -9}, "measured": ["Measured at an unlisted temperature: a = 8.659 Å (Mudher and Keskar, Materials Research Bulletin 35, 33, 2000; COD 1526636). The relaxed volume is 1.5% larger. In the measured cell, the relaxed fractional coordinates put every atom within 0.08 Å of its measured place.", "Measured: volume 16.23 Å³/atom (diffraction)."], "structure": {"cell": {"a": 8.702}, "sites": [["K", "8c", 0.25, 0.25, 0.25], ["Sr", "2a", 0, 0, 0], ["U", "6b", 0, 0.5, 0.5], ["O", "12d", 0.25, 0, 0.5], ["O", "12e", 0.2785, 0, 0]], "relaxed_in": "r²SCAN", "before_relaxation": {"source": "a measured one from the Crystallography Open Database", "space_group": "Im-3m", "cell": {"a": 8.659}, "sites": [["K", "8c", 0.25, 0.25, 0.25], ["Sr", "2a", 0, 0, 0], ["U", "6b", 0, 0.5, 0.5], ["O", "12d", 0.25, 0, 0.5], ["O", "12e", 0.287, 0, 0]]}}, "notes_on_the_results": {"notes": ["A learned potential took the relaxation's first steps, and DFT finished it. Its relaxation looked for no distortion of lower symmetry, except any that an order of spins or orbitals brings. A separate calculation of its harmonic phonons, in the same method, gave an imaginary mode. That may mean that the crystal would distort at 0 K. These values are for the structure as given.", "Through its 6 O, Sr shares corners with 6 U. Through its 6 O, U shares corners with 2 Sr and 4 U (U–O–U 180°). That count leaves out K.", "The relaxed crystal is itself among the listed phases, one from the Materials Project, and the Materials Project or the COD lists a sample in its space group.", "No moments survive from a start with parallel spins.", "Whether the band gap is direct is left open, since the calculated cell is nearly 4 copies of a smaller one, whose bands it folds together."]}, "run_times": {"relaxation_and_ground_state": ["r²SCAN single point, 3 runs (20 atoms): from 9 s (3×3×3 k-mesh) to 21 s (3×3×3 k-mesh, spin-polarised) on 4 vCPUs (AMD EPYC), summing to 47 s.", "r²SCAN relaxation (20 atoms, 3×3×3 k-mesh, 4 steps): 24 s on 4 vCPUs (AMD EPYC).", "r²SCAN single point with band energies, 2 runs (20 atoms, 3×3×3 k-mesh): 10 s (bands at 4 k-points) and 19 s (bands at 20 k-points) on 4 vCPUs (AMD EPYC).", "r²SCAN+SOC single point with band energies, 2 runs (20 atoms, 3×3×3 k-mesh): 45 s (bands at 8 k-points) and 1.8 min (with a search for the band edges over many further k-points) on 16 vCPUs (AMD EPYC).", "Together these used 47 vCPU-minutes."]}}